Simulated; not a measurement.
{"step": "SiHN(CH3)2* → SiN(CH3)2* + H*", "face": "tetragonal MoSi₂(112)", "about": "Part of a network of reactions for the thermal atomic layer deposition of MoSi2 on itself. The slab was cut from the crystal at rev-vdW-DF2's lattice (a = 3.215, c = 7.867 Å), and is 8.3 Å thick, with its lowest 57% of atoms held and Si outermost. In rev-vdW-DF2 it had the lowest surface energy of 19 endings of 9 low-index faces that aren't polar, each in its smallest cell, at chemical potentials midway between those of the film's equilibria with its two neighbouring solids. In rev-vdW-DF2's tests of this slab with Cl, CO and an adatom, a finer k-mesh than the energies' moved an energy of adsorption by up to 0.02 eV (1.8%), a wider cell (where the site was the same) by 0.03 eV (2.3%), and more held layers by 0.09 eV (7.4%), where the percentages are of those energies' mean size. Its outer atoms shift off their symmetric places, in patterns that lie within 0.02 eV a cell of one another. The film is taken to be this form of the crystal, though it may grow in another, or be amorphous.", "method": "Plane-wave PAW DFT in our DFT code. rev-vdW-DF2 made the structures and vibrations, from starts that learned potentials proposed, and r²SCAN+rVV10, optB88-vdW and RPBE are single points on those structures. optB88-vdW is close kin to rev-vdW-DF2, so their agreement shows little, and RPBE has no dispersion, so it binds large fragments too weakly. A star marks what is adsorbed. Each fragment is alone in its cell on a clean face, where a film that grows is crowded and rough. Energies are electronic, with no zero-point energy unless they say so. The slab is Mo24Si60, with its lowest 48 atoms held, in a cell of 1.24 nm² by 25 Å, with a dipole correction. Its k-mesh is 2×2 shifted for structures and 3×3 for energies, which are extrapolated from a Gaussian smearing of 0.2 eV. Each energy had a search for lower electronic states. rev-vdW-DF2's also tested for a magnet, and the other methods have spin only where it found one. Wavenumbers are with the slab held still, so by the reduced mass the stretch of a bond to one of its atoms is too low, by up to about half where that atom is much the lighter. Reactants and products are each at their lowest found, and apart, from runs that aren't among those timed here. Atoms count as bonded within 1.22 times the sum of their covalent radii plus 0.1 Å, and hollows of different stacking aren't told apart.", "search": "The learned potential PET-MAD began 18 scans and 40 guesses with the bonds half made, and refined the lowest, which it also tried at 24 other places. Another learned potential climbed from 32 copies of the lowest tops. DFT tried 3 of the lowest paths, and a lower one may exist. Moves between sites and conformers are taken to be faster than the step. One calculator jumped between all these structures, which is the likely cause of any warning on its trajectory's energy.", "known_errors": ["Against 15 barriers of small molecules on Ru, Rh, Ir and NiAl, derived from measurements (three are those of functionals that match molecular beams, one of them RPBE), the mean absolute error was 0.41 eV (46% of the mean size) in rev-vdW-DF2, 0.50 (55%) in r²SCAN+rVV10, 0.35 (39%) in optB88-vdW and 0.16 (18%) in RPBE. On average rev-vdW-DF2 put the 7 from the gas 0.56 eV (77%) too low, the 5 splittings on the surface 0.29 eV (31%) too low and the 3 recombinations 0.28 eV (22%) too high. In rev-vdW-DF2, 29 differences between them of over 0.2 eV (0.87 on average) were 58% off, and 86% had the right sign. So rev-vdW-DF2 missed our pass mark (0.2 eV and 25%, with differences under 50% off and 85% right in sign). RPBE met it. Trends between faces are barely tested. No measured case had a halogen, a precursor or a large ligand, or was on Mo or a silicide.", "A random 162 steps were searched again on PET-MAD alone, about three times as hard and from another seed. In rev-vdW-DF2 its top was over 0.1 eV lower (about 14% of a typical barrier) in 24, and that much higher in 11. Only 10 of the lower ones were converged saddles that lead to the products, and those were at most 0.5 eV lower.", "As a test of the program alone, VASP made r²SCAN+rVV10 single points on the same structures for 1099 steps of smaller fragments without spin. Its barriers differed from our DFT code's by a mean 0.004 eV (0.6% of their mean size), and by at most 0.03."], "outcome": "The top is a saddle that was converged on DFT's forces, with a negative curvature along its mode. DFT relaxations from its two sides gave the structures before and after it. Those could stop at 0.05 eV/Å, so either may be a shelf and no true minimum.", "reaction_energy_eV": {"rev-vdW-DF2": 0.06, "r²SCAN+rVV10": 0.19, "optB88-vdW": -0.01, "RPBE": 0.01, "range": "0.20 eV, of values near zero (0.20 eV without RPBE)", "signs": "too near zero to tell"}, "in_rev-vdW-DF2": {"apart": {"SiHN(CH3)2*": "N to 1 Si; Si to 1 Mo and 4 Si", "SiN(CH3)2*": "N to 1 Si; Si to 1 Mo and 2 Si", "H*": "H to 1 Si"}, "along_the_path": {"before": {"eV_against_the_top_on_the_structures_mesh": -0.02, "parting_Si10–H11_Å": 1.8, "bonded": "Si to 1 Mo and 2 Si; H to 1 Si"}, "top": {"eV_against_the_top_on_the_structures_mesh": 0.0, "parting_Si10–H11_Å": 2.15, "bonded": "Si to 1 Mo and 2 Si; H to 1 Si"}, "after": {"eV_against_the_top_on_the_structures_mesh": -0.02, "parting_Si10–H11_Å": 2.64, "bonded": "Si to 1 Mo and 2 Si; H to 1 Si"}}, "at_the_top": {"bonds_to_the_slab_Å": {"Si10–Si(s)": [2.27, 2.63], "Si10–Mo(s)": [2.4], "H11–Si(s)": [1.56]}, "own_bonds_Å": {"C1–N5": 1.46, "N5–C6": 1.46, "N5–Si10": 1.7}, "bader_charge_e": -0.43, "bader_charges_e": {"C1": 0.34, "N5": -1.46, "C6": 0.34, "Si10": 0.9}, "work_function_eV": {"clean": 4.58, "with_it": 3.86}, "d_band_centre_of_the_bonded_atoms_when_clean_eV": -0.28, "largest_move_of_a_slab_atom_Å": 0.58, "wavenumbers_cm-1": "75i 45 51 71 146 186 207 212 259 341 356 395 607 695 979 1047 1076 1123 1154 1272 1394 1418 1420 1430 1444 1466 1761 2893 2896 2943 2951 2997 3011", "structure_Å": "C1 0.00 0.00 3.38; H2 0.74 0.22 4.17; H3 -0.92 -0.37 3.86; H4 0.40 -0.80 2.73; N5 -0.29 1.19 2.59; C6 -0.85 2.30 3.36; H7 -1.09 3.14 2.69; H8 -0.14 2.65 4.13; H9 -1.78 1.98 3.85; Si10 0.30 1.39 1.00; H11 2.29 1.91 1.61; Mo(s) 0.74 0.33 -1.11; Si(s) -0.26 3.13 -0.36; Si(s) 2.75 1.77 0.12"}}, "notes_on_the_results": {"doubts": ["SiHN(CH3)2* moves an atom of the slab by 0.82 Å, so it doesn't simply lie on the face as that was cut."]}, "run_times": ["a search for a fragment's poses with the learned potential PET-MAD (95 atoms): 813 s on 16 vCPUs (AMD EPYC).", "a search for a step's saddles with the learned potential PET-MAD (95 atoms): 1,080 s on 16 vCPUs (AMD EPYC).", "rev-vdW-DF2 search for a saddle and its ends in our DFT code, with the learned potential PET-MAD choosing the steps, 2 runs (95 atoms): 547 to 1,250 s each on 16 vCPUs (AMD EPYC).", "rev-vdW-DF2 relaxation of a slab in our DFT code (84 atoms): 23 s on 16 vCPUs (AMD EPYC).", "rev-vdW-DF2 single point on a slab in our DFT code, with a search for lower electronic states, 3 runs (84 to 95 atoms): 16 to 252 s each on 16 vCPUs (AMD EPYC).", "r²SCAN+rVV10 single point on a slab in our DFT code, with a search for lower electronic states, 2 runs (84 to 95 atoms): 92 to 145 s each on 16 vCPUs (AMD EPYC).", "optB88-vdW single point on a slab in our DFT code, with a search for lower electronic states, 2 runs (84 to 95 atoms): 29 to 54 s each on 16 vCPUs (AMD EPYC).", "RPBE single point on a slab in our DFT code, with a search for lower electronic states, 2 runs (84 to 95 atoms): 41 to 50 s each on 16 vCPUs (AMD EPYC).", "searches for saddles and their ends with a learned potential, and not DFT (95 atoms): 32 s on one shared H100.", "rev-vdW-DF2 force constants of an adsorbate by finite differences in our DFT code, 2 runs (95 atoms): 506 to 847 s each on 16 vCPUs (AMD EPYC)."]}